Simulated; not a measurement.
{"formula": "SrNb2V2O11", "space_group": "Cm", "property": "Seebeck coefficient against doping and temperature", "of": {"carriers": "electrons"}, "method": {"name": "Boltzmann equation at a constant relaxation time, on r²SCAN's bands with spin–orbit coupling", "program": "The DFT code and BoltzTraP2 26.3.1", "known_error": "In our only tests with gaps over 1 eV in r²SCAN, on three oxides and TiCoSb, whose gaps reach 2.2 eV, it fell short of all 14 measured coefficients, typically by a third. Our checks add no k-points between the lines that a note describes, so a value can occasionally be off by several times what they show, above all where many bands cross near an edge, as in a supercell."}, "notes": ["Each mass is that of one parabolic band with as many electrons and the same conductivity or Seebeck coefficient.", "The values without an axis are for grains of all orientations side by side. In so low a symmetry the axes are the conductivity's principal ones, which are found anew at each doping and temperature.", "While one sign of carrier conducts, the coefficient depends on how the relaxation time changes with energy, and not on its length. The second set of values has scattering in proportion to the density of states, which in doped crystals missed measurements by more, nearly always falling short, and sometimes had the wrong sign.", "Doping only moves the Fermi level in the static crystal's bands, which is crude at 10²¹ per cm³. Phonon drag and polarons are left out, and whether the crystal can be so doped or so heated isn't calculated.", "The remaining notes are on the crystal's structure and ground state.", "In our tests on thirteen oxides of pentavalent V, the gap in r²SCAN was from 13% narrower than the measured one to 30% wider, and more often wider."], "structure": {"cell": {"a": 9.526, "b": 5.552, "c": 9.504, "beta": 109.22}, "sites": [["Sr", "2a", 0, 0, 0], ["Nb", "2a", 0.0863, 0, 0.3896], ["Nb", "2a", 0.8271, 0, 0.6116], ["V", "2a", 0.3659, 0, 0.185], ["V", "2a", 0.5735, 0, 0.8157], ["O", "2a", 0.2326, 0, 0.2714], ["O", "2a", 0.2718, 0, 1.0063], ["O", "2a", 0.5986, 0, -0.0057], ["O", "2a", 0.7466, 0, 0.7896], ["O", "2a", 0.9269, 0, 0.4687], ["O", "4b", 0.192, 0.2505, 0.5164], ["O", "4b", 0.4745, 0.2593, 0.2262], ["O", "4b", 0.4743, 0.2592, 0.7445]], "relaxed_in": "r²SCAN", "starting_structure": "a calculated one from the Open Quantum Materials Database"}, "values": {"net_doping_per_cm3": [1e+18, 1e+19, 1e+20, 1e+21], "seebeck_coefficient_microvolt_per_K": {"300 K": [-539, -344, -172, -85], "600 K": [-683, -486, -297, -150], "900 K": [-758, -560, -365, -187]}, "seebeck_coefficient_with_scattering_by_density_of_states_microvolt_per_K": {"300 K": [-462, -266, -90, -14], "600 K": [-575, -378, -190, -69], "900 K": [-660, -462, -270, -122]}, "seebeck_coefficient_by_axis_microvolt_per_K": {"best conducting": {"300 K": [-541, -346, -172, -83], "600 K": [-680, -483, -294, -147], "900 K": [-754, -556, -361, -184]}, "second": {"300 K": [-546, -351, -183, -95], "600 K": [-702, -505, -316, -163], "900 K": [-774, -576, -380, -198]}, "third": {"300 K": [-506, -310, -131, -21], "600 K": [-607, -410, -218, -54], "900 K": [-664, -465, -269, -85]}}, "conductivity_over_relaxation_time_1e18_per_ohm_m_s": {"300 K": [0.021, 0.21, 1.9, 13], "600 K": [0.016, 0.16, 1.5, 13], "900 K": [0.013, 0.13, 1.3, 12]}, "conductivity_over_relaxation_time_by_axis_1e18_per_ohm_m_s": {"best conducting": {"300 K": [0.036, 0.36, 3.3, 22], "600 K": [0.027, 0.27, 2.6, 21], "900 K": [0.022, 0.22, 2.1, 19]}, "second": {"300 K": [0.021, 0.21, 1.9, 16], "600 K": [0.018, 0.17, 1.7, 16], "900 K": [0.016, 0.16, 1.6, 15]}, "third": {"300 K": [0.0068, 0.066, 0.52, 1.8], "600 K": [0.0033, 0.032, 0.29, 1.3], "900 K": [0.0018, 0.018, 0.17, 0.98]}}, "fermi_level_above_the_conduction_band_bottom_eV": {"300 K": [-0.1, -0.03, 0.04, 0.17], "600 K": [-0.27, -0.15, -0.02, 0.14], "900 K": [-0.47, -0.29, -0.11, 0.1]}, "conductivity_mass_in_electron_masses": {"300 K": [1.3, 1.3, 1.5, 2.1], "600 K": [1.8, 1.8, 1.9, 2.2], "900 K": [2.2, 2.2, 2.2, 2.4]}, "seebeck_mass_in_electron_masses": {"300 K": [1.4, 1.4, 1.6, 3.0], "600 K": [2.2, 2.2, 2.3, 3.1], "900 K": [2.6, 2.6, 2.6, 2.9]}, "highest_power_factor_over_relaxation_time_1e10_W_per_m_K2_s": {"300 K": 9.7, "600 K": 28, "900 K": 40}, "doping_at_that_power_factor_per_cm3": {"300 K": 1e+21, "600 K": 1e+21, "900 K": 1e+21}, "seebeck_coefficient_at_that_power_factor_microvolt_per_K": {"300 K": -85, "600 K": -150, "900 K": -187}, "with_a_coefficient_of_at_least_100_microvolt_per_K": {"highest_power_factor_over_relaxation_time_1e10_W_per_m_K2_s": {"300 K": 7.7}, "doping_at_that_power_factor_per_cm3": {"300 K": 5e+20}, "seebeck_coefficient_at_that_power_factor_microvolt_per_K": {"300 K": -101}}, "gap_of_these_bands_eV": 2.71}, "ground_state": {"method": "r²SCAN", "program": "dft", "energy_above_hull_meV_per_atom": 0, "magnetic_order": "none"}, "notes_on_the_results": {"notes": ["The bands have a gap of 2.71 eV, against a gap of 2.73 eV without spin–orbit coupling.", "Within 0.3 eV of their bottom, the conduction bands have minima at Γ (one valley) and at Γ (one valley, 0.09 eV higher).", "The sums count the calculated bands' states within 1.2 eV of the band edges, with BoltzTraP2's limit on the Fermi function's argument (fd._FD_XMAX) set to 60. For the second set, our script finds the mean squared velocity at each energy in bins of 0.005 meV, on up to eight randomly shifted k-meshes.", "BoltzTraP2 interpolated the bands from 361 k-points that symmetry leaves distinct, and misses further points near the edges by about 1 meV. The crystal's lattice planes lie up to 9.0 Å apart, so each k-point near a band edge was put on a line of 12 across the zone, at right angles to those planes. As a check, the sums were repeated with lines of half as many, and with a Fourier series that is smoother from one line to the next, each time with other random shifts. That changes the given tables of Seebeck coefficients and conductivities by 1% or less, with a coefficient's size taken as at least 86 μV/K and at most 500.", "The highest power factor is sought among the dopings of 10¹⁷ to 10²¹ per cm³ that give the coefficient the carriers' own sign, and leave the Fermi level within 0.5 eV of the gap. At 300, 600 and 900 K it is still rising at one of those limits. At 300 K its coefficient is under 100 μV/K in size, so the carriers' own conduction of heat would leave a poor thermoelectric."]}, "run_times": {"this_property": ["r²SCAN+SOC single point with band energies, 4 runs (16 atoms, 32 k-points): from 36 s (bands at 57 k-points) to 2.5 min (bands at 131 k-points) on 16 vCPUs, summing to 5.1 min.", "BoltzTraP2, band interpolation and Boltzmann transport, 3 runs (16 atoms, 30 bands): from 29 s (184 irreducible k-points) to 34 s (361 irreducible k-points) on 4 vCPUs (AMD EPYC), summing to 95 s.", "BoltzTraP2, band interpolation and search for valleys (16 atoms, 30 bands, 104 irreducible k-points): 3 s on 4 vCPUs (AMD EPYC).", "Together these used 88 vCPU-minutes."]}}